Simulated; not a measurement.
{"formula": "SnSe", "space_group": "Pnma", "property": "point defect", "of": {"defect": "Se vacancy"}, "method": {"name": "HSE06 supercell at one k-point, with the atoms relaxed from where r²SCAN+rVV10 left them after a search in PBEsol, and corrected for its size, with r²SCAN+rVV10's changes of energy in a larger supercell of 96 atoms", "program": "VASP 6.6.1, with our DFT code for the band gap and the permittivities, and pydefect 0.10.1 for the correction", "known_error": "Seven anion vacancies' levels were 0.5 eV from measured ones on average; those tests had no larger supercell and no relaxation in the hybrid."}, "notes": ["Charges from +2 to 0 were calculated, in a supercell of 48 atoms whose images lie 10.0 Å apart. There, at one mean-value k-point, away from Γ, VASP relaxed seven defect structures with PBEsol, and then, with r²SCAN+rVV10, the best at each charge that the defect held. A relaxation stops, often at its first step in the second functional, once it is predicted to gain under 4 meV more in the first or 8 meV in the second, and that gain is counted. One that runs out of steps may have up to 50 meV left. The size correction (after Kumagai and Oba) uses a static permittivity of 26 to 37 by axis."], "caution": "Some of these results are doubtful; see the notes after them.", "values": {"host_band_gap_eV": 1.04, "stable_charges": [2, 0], "further_charges_may_be_stable": true, "transition_levels": [{"charges": "+2/0", "above_valence_band_eV": 0.65, "below_conduction_band_eV": 0.4}]}, "structure": {"cell": {"a": 11.528, "b": 4.121, "c": 4.577}, "sites": [["Sn", "4c", 0.1179, 0.25, 0.1162], ["Se", "4c", 0.3536, 0.25, 0.0145]], "relaxed_in": "r²SCAN+rVV10", "starting_structure": "a calculated one from the Materials Project"}, "ground_state": {"method": "r²SCAN+rVV10", "program": "our DFT code", "energy_above_hull_meV_per_atom": 0, "magnetic_order": "none"}, "notes_on_the_results": {"notes": ["VASP then relaxed the perfect cell and three of the defect's structures in HSE06, on the same lattice but without dispersion forces. The perfect cell's atoms moved by up to 0.02 Å, which gained 0.01 eV, and the defect's structures were given the same moves beforehand. The valence-band top is the perfect cell's highest level, moved by r²SCAN's step from its k-point to the true top, and the gap of 1.0 eV is HSE06's by our DFT code. These values leave out spin–orbit coupling, which narrows the ground state's gap by 0.03 eV.", "With r²SCAN+rVV10, VASP also relaxed the states that are stable or nearly so in a larger supercell, of 96 atoms whose images lie 14.7 Å apart, and corrected them likewise. That changed their energies by +0.04 eV at +2, +0.13 eV at +1 and +0.05 eV at 0. HSE06 wasn't run in that cell, and its energies at those charges are given the same changes.", "As the Fermi level rises through the gap, the defect's charge goes from +2 to 0. (+2/0) lies 0.65 eV above the valence-band top and 0.40 eV below the conduction-band bottom. It takes more than one electron at once (negative U), and there the charge +1 lies 0.21 eV higher. No negative state was found to be stable in the gap.", "Counting from the valence-band top, the study from r²SCAN+rVV10's energies, in the same gap, has (+2/0) at 0.55 eV.", "At a charge of +2, its 3 nearest Sn (at first 2.76 Å away) move by 0.3 to 0.6 Å outwards. At a charge of 0, its 3 nearest Sn (at first 2.76 Å away) move by 0.1 to 0.4 Å inwards.", "The defect's own relaxation in HSE06 gained 0.02 eV at +2, 0.01 eV at +1 and 0.02 eV at 0.", "The following capture's numbers are only for information, and aren't settled, since one of its two states isn't counted as stable. At a charge of +1 the defect can capture an electron from the conduction-band bottom, which frees 0.60 eV. The atoms then move, by 11.6 amu^½ Å in mass-weighted distance, and give 0.41 eV to phonons, so the emission peaks at 0.19 eV. Of that relaxation, 0.05 eV is the correction for the cell's size, mostly for the ions' polarisation beyond it. The motion and its forces are only those within the cell. By the forces that set off that motion, the phonons' mean energy is 6 meV, and so the Huang–Rhys factor is 68. That makes the band 0.12 eV wide at half its height in the cold, and 0.34 eV at 300 K. The two states' parabolas cross 0.02 eV up, which is the classical barrier to capture without light. Any error in HSE06's gap passes into these energies. This capture is at the level (+1/0), 0.44 eV above the valence-band top and 0.60 eV below the conduction-band bottom. That isn't among the levels above, since the state at a charge of +1 misses being stable by 0.21 eV where it comes nearest. In that state, with one unpaired electron and 32% of the atoms' spin on one Sn, its 3 nearest Sn (at first 2.76 Å away) move by up to 0.5 Å outwards and 0.1 Å inwards.", "No run was made at a negative charge, since the search stops where PBEsol shows no level of the defect's own for more electrons, so such a state isn't ruled out.", "The study in r²SCAN has these doubts, which the hybrid hasn't tested. With the Fermi level at the conduction-band bottom, Sn on Se's site and a distant vacancy of Sn together cost 0.7 eV less, so there this vacancy may turn into such a pair.", "The remaining notes are on the crystal's structure and ground state.", "At its size, the gap in r²SCAN+rVV10 is typically 20 to 40% too narrow, by our tests, and can be under half the real one."]}, "run_times": {"this_property": ["Our DFT code, r²SCAN single point, 2 runs (8 atoms): 13 s (192 k-points) and 19 s (48 k-points) on 4 vCPUs.", "Our DFT code, r²SCAN single point with band energies, 4 runs (8 atoms): from 7 s (96 k-points, bands at 4 k-points) to 11 s (48 k-points, bands at 50 k-points) on 4 vCPUs, summing to 35 s.", "Our DFT code, HSE06 single point with band energies (8 atoms, 72 k-points, bands at 7 k-points): 93 s on 16 vCPUs (AMD EPYC).", "Our DFT code, r²SCAN DFPT Γ-point phonons, permittivity and Born charges with their ground state (8 atoms, 100 k-points, 440-point k-mesh for the density and further k-points of its own for the field's response): 1.7 min on 16 vCPUs (AMD EPYC).", "pydefect, finite-size charge corrections, 11 runs: 2 to 3 s each on 4 vCPUs (AMD EPYC), summing to 25 s.", "Its runs, timed or not, include those on the perfect crystal, and the semilocal search for the defect's structures."]}}